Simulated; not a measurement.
{"formula": "Cu5Cr2O2(PO4)4", "space_group": "C2", "property": "effective masses", "method": {"name": "r²SCAN+U without spin–orbit coupling or phonons, as the bare bands' conductivity masses, averaged over each edge's carriers at 300 K", "program": "The DFT code and BoltzTraP2 26.3.1"}, "notes": ["A carrier's mass is the harmonic mean over directions.", "The distance to the next band is the least at one k-point, among the states within 0.1 eV of the edge.", "The masses are averaged over magnetic domains.", "The moments are held in their order, which a real crystal may have lost at 300 K. Another order, even of nearly the same energy, can halve or double a heavy mass.", "Values are capped at 50 mₑ. A heavier mass is only rough, and the interpolation's noise can make it far too light.", "These masses can depend strongly on the U, and with the same U two codes differed by a quarter in one of our tests. Real carriers in such a crystal may hop as small polarons, which are left out.", "The remaining notes are on the crystal's structure and ground state.", "r²SCAN+U can choose the wrong magnetic order, or give one to a crystal that really has none."], "caution": "Some of these results are doubtful; see the notes after them.", "values": {"electron_mass_mₑ": "over 50", "electron_masses_by_direction_mₑ": {"along c": 36, "normal to the bc plane": "over 50", "along b": "over 50"}, "electron_density_of_states_mass_mₑ": 17, "effective_density_of_conduction_states_at_300_K_per_cm3": 1.7e+21, "distance_to_the_next_conduction_band_of_its_spin_eV": 0.6, "hole_mass_mₑ": 9.7, "hole_masses_by_direction_mₑ": {"along [10−1]": 8.1, "along b": 9.0, "at 24° from the normal to the ab plane": 13}, "hole_density_of_states_mass_mₑ": 6.4, "effective_density_of_valence_states_at_300_K_per_cm3": 4.1e+20, "distance_to_the_next_valence_band_of_its_spin_eV": 0.01}, "structure": {"cell": {"a": 12.999, "b": 6.372, "c": 8.285, "beta": 112.05}, "sites": [["Cu", "2a", 0, 0, 0], ["Cu", "4c", 0.1232, 0.2787, 0.7684], ["Cu", "4c", 0.1247, 0.7887, 0.7678], ["Cr", "4c", 0.1072, 0.5322, 0.4699], ["P", "4c", 0.1268, 0.0309, 0.4093], ["P", "4c", 0.1581, 0.5341, 0.0956], ["O", "4c", 0.0244, 0.0276, 0.2369], ["O", "4c", 0.0555, 0.5334, 0.6626], ["O", "4c", 0.1135, 0.7386, 0.992], ["O", "4c", 0.1136, 0.3333, 0.991], ["O", "4c", 0.1148, 0.2241, 0.5146], ["O", "4c", 0.1169, 0.8395, 0.5185], ["O", "4c", 0.1351, 0.536, 0.2603], ["O", "4c", 0.2129, 0.0352, 0.8575], ["O", "4c", 0.2326, 0.0309, 0.373]], "relaxed_in": "r²SCAN+U (U = 1 eV on Cr)", "starting_structure": "a calculated one from the Open Quantum Materials Database"}, "ground_state": {"method": "r²SCAN+U", "program": "dft", "energy_above_hull_meV_per_atom": 0, "magnetic_order": "antiferromagnetic", "kind_of_order_is_decided_in_this_method": false}, "notes_on_the_results": {"notes": ["Electrons: 36.1 mₑ along c, 230 normal to the bc plane and 340 along b, with a harmonic mean of 86. Their density-of-states mass, with all bands and valleys, is 16.6 mₑ. At the edge's own wavevector, the next band of its spin lies 0.66 eV higher. Among the states within 0.1 eV of the edge, that vertical distance falls to about 0.60 eV.", "The gap of these bands, 0.83 eV, is well under HSE06's, 2.92, but HSE06 can overstate the gaps of such compounds, so either may be the nearer.", "The magnetic cell is twice as large as the crystal's primitive cell. That folds the bands, so the next band can be the same one, brought from another wavevector.", "The remaining notes are on the crystal's structure and ground state.", "The crystal's relaxation began in space group C2/m with 29 atoms in the primitive cell, and didn't keep that symmetry.", "The magnetic order is undecided, since the lowest states are too close to rank with confidence.", "The gap depends on the order: in r²SCAN+U and on the same k-points, another state, with a net moment of 1.0 μB per formula unit, has a gap that is 0.32 eV narrower.", "The crystal has moments on Cu, which has no U, and in our tests on such compounds the gap in r²SCAN+U was typically a third of HSE06's."], "on_the_method": {"known_error": "We have no test on magnets or on bands as narrow as its electrons' and holes', whose masses depend strongly on the functional and the U, and whose real carriers often hop as small polarons."}}, "run_times": {"this_property": ["r²SCAN+U single point with band energies, 8 runs (58 atoms, 72 k-points, spin-polarised): from 2.0 min (bands at 1 k-point) to 7.5 min (bands at 160 k-points) on 16 vCPUs (AMD EPYC), summing to 47 min.", "BoltzTraP2, band interpolation and Boltzmann transport (58 atoms, 22 bands, 281 irreducible k-points): 5 s on 4 vCPUs (AMD EPYC).", "Together these used 12 vCPU-hours."]}}